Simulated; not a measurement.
{"formula": "Sr2CaGeO", "space_group": "P4/mmm", "property": "electric field gradients and quadrupole couplings", "method": {"name": "r²SCAN", "program": "dft", "known_error": "These runs use's own PAW data, which differ from the ground state's."}, "notes": ["The gradients are for atoms at rest. Vzz is the tensor's principal value of largest size. A coupling is the size of eQVzz/h, for the isotope's tabulated quadrupole moment Q (Stone, IAEA, INDC(NDS)-0833, 2021)."], "caution": "Some of these results are doubtful; see the notes after them.", "structure": {"cell": {"a": 5.016, "c": 4.789}, "sites": [["Sr", "2e", 0, 0.5, 0.5], ["Ca", "1a", 0, 0, 0], ["Ge", "1c", 0.5, 0.5, 0], ["O", "1b", 0, 0, 0.5]], "relaxed_in": "r²SCAN", "starting_structure": "a calculated one from the Alexandria database"}, "values": {"sites": {"Sr": {"Vzz_1e21_V_per_m2": -6.95, "asymmetry": 0.01, "isotope": "87Sr", "quadrupole_coupling_size_MHz": 51.2, "highest_NQR_line_MHz": 8.54}, "Ca": {"Vzz_1e21_V_per_m2": -4.83, "asymmetry": 0.0, "isotope": "43Ca", "quadrupole_coupling_size_MHz": 4.77, "highest_NQR_line_MHz": 1.02}, "Ge": {"Vzz_1e21_V_per_m2": -5.01, "asymmetry": 0.0, "isotope": "73Ge", "quadrupole_coupling_size_MHz": 23.7, "highest_NQR_line_MHz": 3.95}, "O": {"Vzz_1e21_V_per_m2": 1.5, "asymmetry": 0.0, "Vzz_axis": "along c (towards a neighbouring Ca)", "isotope": "17O", "quadrupole_coupling_size_MHz": 0.927, "highest_NQR_line_MHz": 0.278}}}, "ground_state": {"method": "r²SCAN", "program": "dft", "energy_above_hull_meV_per_atom": 65, "magnetic_order": "none"}, "notes_on_the_results": {"notes": ["By Löwdin's projections in the DFT code, O's p orbital along the axis of Vzz holds 1.66 electrons, and the two across it 1.68 each on average. These counts move charge from anions to cations, so they compare only between sites with like neighbours, and to about 0.03 electron. In our tests an imbalance of under 0.2 electron followed the gradient poorly.", "At Sr, Ca and Ge, a coarser mesh of k-points may change the gradient by up to a quarter, or by 0.04 × 10²¹ V/m² where it is small.", "The remaining notes are on the crystal's structure and ground state.", "The ground state's bands, in r²SCAN, touch or overlap only slightly, and that functional can close a real gap."]}, "run_times": {"this_property": ["r²SCAN single point with electric field gradients (5 atoms, 3,072 k-points): 28 s on 4 vCPUs (Intel Xeon).", "r²SCAN single point with electric field gradients on a coarser k-mesh as a check (5 atoms, 1,458 k-points): 24 s on 4 vCPUs (Intel Xeon).", "r²SCAN single point (5 atoms, 320 k-points): 9 s on 4 vCPUs (AMD EPYC).", "Together these used 4.1 vCPU-minutes."]}}